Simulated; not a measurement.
{"formula": "Mg4Co7Sb6", "space_group": "Im-3m", "property": "orbital make-up of the electronic states", "method": {"name": "r²SCAN, with Löwdin's projections of the states", "program": "our DFT code", "known_error": "In our tests on 61 crystals, our DFT code and VASP agreed within 0.05 eV on a centre and 1 point on a share nine times in ten, but another choice of orbitals often changes a share by 10 to 60% of itself, and typically moves a centre by 0.1 eV, or by 0.3 for an early metal's d and 0.7 for a metal's p."}, "notes": ["Our DFT code projects the states on free atoms' orbitals, made orthogonal by Löwdin's method, and our own script averages over energy, so counts and shares are approximate.", "A shell's centre is the mean energy of the middle 80% of its filled states, over all its element's atoms, and its marks are the means around their 10% and 90% points. Its count includes its share of the bonds, so a formally empty shell has one too.", "Energies are from the Fermi level, and states are counted down to −12 eV, or −17 for Sb 5s and Sb 5p. A shell may have gaps between its marks, so its centre is a mean and needn't be a level. Weight in a distant band can pull a mark far out, and the centre too.", "Densities of states are of both spins, and are converged to about 5%, except beside narrow peaks and in dips. Those at the Fermi level are averaged over about 0.1 eV, so beside a steep edge they take in its tail.", "The rest of the states lies in shells that aren't named, such as most elements' outer s, or in no orbital, as between the atoms. Most metals' empty p shells aren't projected on, so their neighbours' counts and shares take in part of that weight.", "These states are calculated without spin–orbit coupling, which would split Sb 5p.", "The remaining notes are on the crystal's structure and ground state.", "r²SCAN puts the magnetic metals Cr, Fe and Co too low in energy beside many of their compounds, so one that has been made can seem unstable, most of all where that element is among its competing phases.", "r²SCAN can give a metal moments that are too large, or that the real one lacks, and can choose the wrong order."], "caution": "The crystal's structure or ground state is in some doubt; see the notes after the results.", "structure": {"cell": {"a": 8.238}, "sites": [["Mg", "8c", 0.25, 0.25, 0.25], ["Co", "2a", 0, 0, 0], ["Co", "12d", 0.25, 0, 0.5], ["Sb", "12e", 0.3122, 0, 0]], "relaxed_in": "r²SCAN", "starting_structure": "a guess, made by putting other elements into a known structure and scaling its cell"}, "values": {"filled_shells": {"Co 3d": {"electrons_per_atom": 8.1, "centre_eV": -1.66, "lower_mark_eV": -3.4, "upper_mark_eV": -0.5}, "Sb 5s": {"electrons_per_atom": 1.7, "centre_eV": -10.23, "lower_mark_eV": -12.1, "upper_mark_eV": -5.2}, "Sb 5p": {"electrons_per_atom": 3.9, "centre_eV": -4.08, "lower_mark_eV": -6.8, "upper_mark_eV": -1.4}}, "states_at_the_fermi_level_per_eV_per_atom": 0.24, "mean_states_per_eV_per_atom_in_ranges_from_the_fermi_level": {"−1.5 to 0 eV": 1.18, "−0.3 to 0 eV": 0.4, "0 to 0.3 eV": 0.23, "0 to 1.5 eV": 0.46}, "shares_at_the_fermi_level_percent": {"Co 3d": 69, "Sb 5p": 17, "Sb 5s": 2, "the rest": 12}, "states_at_the_fermi_level_per_eV_per_atom_of_its_element": {"Co 3d": 0.41, "Sb 5s": 0.012, "Sb 5p": 0.12}}, "ground_state": {"method": "r²SCAN", "program": "our DFT code", "energy_above_hull_meV_per_atom": 190, "magnetic_order": "ferrimagnetic"}, "notes_on_the_results": {"notes": ["Within 1.5 eV of the Fermi level the density of states, per eV and atom and averaged over about 0.1 eV, is highest (1.75) at −1.45 eV. It stays above half of that from −2.38 to −0.28 eV, which reaches beyond those 1.5 eV. Within 1.5 eV of the Fermi level it is lowest (0.22) at +0.10 eV.", "The remaining notes are on the crystal's structure and ground state.", "A non-collinear magnetic order, of which none was calculated, is likely to be lower.", "In its magnetic order, a distortion strains the crystal by up to 0.2% and shifts atoms by up to 0.01 Å, which is averaged out in the structure that is given."]}, "run_times": {"this_property": ["Our DFT code, r²SCAN single point with density of states (17 atoms, 6×6×6 k-mesh, 11×11×11 k-mesh for the density of states, spin-polarised): 2.8 min on 16 vCPUs (Intel Xeon)."]}}